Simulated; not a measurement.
{"formula": "SnSi(PO4)2", "space_group": "C2/m", "property": "electric field gradients and quadrupole couplings", "method": {"name": "r²SCAN", "program": "dft", "known_error": "In our tests on 74 crystals, 83 quadrupole couplings of various elements lay typically 10% from the measured ones, and within 25% four times in five, though small ones can be far off."}, "notes": ["The gradients are for atoms at rest. Vzz is the tensor's principal value of largest size. A coupling is the size of eQVzz/h, for the isotope's tabulated quadrupole moment Q (Stone, IAEA, INDC(NDS)-0833, 2021). A site's number counts its element's sites in the structure's order.", "Spin–orbit coupling is left out, which can move the gradients at and beside Sn. In our tests it moved some heavy elements' by next to nothing, and Bi's in Bi₂Se₃ by over half.", "The remaining notes are on the crystal's structure and ground state.", "The gap in r²SCAN is typically 20 to 30% too narrow, by our tests."], "structure": {"cell": {"a": 7.768, "b": 4.988, "c": 7.259, "beta": 93.33}, "sites": [["Sn", "2a", 0, 0, 0], ["Si", "2c", 0, 0, 0.5], ["P", "4i", 0.3625, 0, 0.7018], ["O", "4i", 0.2191, 0, 0.5504], ["O", "4i", 0.3076, 0, 0.8981], ["O", "8j", 0.0237, 0.2477, 0.3245]], "relaxed_in": "r²SCAN", "starting_structure": "a calculated one from the Alexandria database"}, "values": {"sites": {"Sn": {"Vzz_1e21_V_per_m2": -7.36, "asymmetry": 0.28}, "Si": {"Vzz_1e21_V_per_m2": -1.88, "asymmetry": 0.32}, "P": {"Vzz_1e21_V_per_m2": -2.77, "asymmetry": 0.02}, "O1": {"Vzz_1e21_V_per_m2": 12.7, "asymmetry": 0.31, "Vzz_axis": "at 12° to its shortest bond (to P)", "isotope": "17O", "quadrupole_coupling_size_MHz": 7.89, "highest_NQR_line_MHz": 2.32}, "O2": {"Vzz_1e21_V_per_m2": 7.69, "asymmetry": 0.26, "Vzz_axis": "towards a neighbouring P", "isotope": "17O", "quadrupole_coupling_size_MHz": 4.76, "highest_NQR_line_MHz": 1.41}, "O3": {"Vzz_1e21_V_per_m2": 11.0, "asymmetry": 0.48, "Vzz_axis": "at 14° to its shortest bond (to P)", "isotope": "17O", "quadrupole_coupling_size_MHz": 6.83, "highest_NQR_line_MHz": 1.97}}}, "ground_state": {"method": "r²SCAN", "program": "dft", "energy_above_hull_meV_per_atom": 48, "magnetic_order": "none"}, "notes_on_the_results": {"notes": ["By Löwdin's projections, O1's p orbital along the axis of Vzz holds 1.52 electrons, and the two across it 1.82 each on average; O2's p orbital along the axis of Vzz holds 1.56 electrons, and the two across it 1.76 each on average; O3's p orbital along the axis of Vzz holds 1.52 electrons, and the two across it 1.80 each on average. These counts move charge from anions to cations, so they compare only between sites with like neighbours, and to about 0.03 electron. In our tests such counts followed large changes of a gradient, but not always those of about 10%."]}, "run_times": {"this_property": ["r²SCAN single point with electric field gradients (12 atoms, 288 k-points): 13 s on 4 vCPUs (AMD EPYC).", "r²SCAN single point (12 atoms, 288 k-points): 22 s on 4 vCPUs (AMD EPYC).", "Together these used 2.3 vCPU-minutes."]}}